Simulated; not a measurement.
{"formula": "Ca2(Se2O5)(SeO3)", "space_group": "P-1", "property": "point defect", "of": {"defect": "F on O's site", "site": ["O", "2i", 0.2486, 0.0731, 0.9628]}, "method": {"name": "r²SCAN supercell at one k-point, searched from several starting structures in PBEsol, corrected for its size, and set against HSE06's band edges", "program": "VASP 6.6.1, with our DFT code for the band edges and the permittivity, and pydefect 0.10.1 for the correction"}, "notes": ["The remaining notes are on the crystal's structure and ground state.", "The gap in r²SCAN is typically 20 to 30% too narrow, by our tests."], "caution": "Some of these results are doubtful; see the notes after them.", "values": {"host_band_gap_eV": 4.92, "stable_charges": [1, 0, -1], "transition_levels": [{"charges": "+1/0", "above_valence_band_eV": 2.57, "below_conduction_band_eV": 2.35}, {"charges": "0/-1", "above_valence_band_eV": 2.83, "below_conduction_band_eV": 2.09}], "formation_energy_with_fermi_level_at_valence_band_top_eV": {"+1": -1.05, "0": 1.52, "-1": 4.36}, "formation_energy_with_fermi_level_in_mid_gap_eV": 1.41, "growth_for_these_energies": {"favours_the_defect": "most", "chemical_potentials_from_elements_at_0_K_eV": {"F": -2.91, "O": -1.13}, "in_equilibrium_with": ["elemental Se", "solid CaSe₂O₅ from the Materials Project", "solid CaF₂ from the Materials Project"]}, "unpaired_electrons": {"+1": 0, "0": 1, "-1": 0}, "capture_of_a_carrier": {"charge_before": 0, "captures": "hole", "zero_phonon_line_eV": 2.57, "relaxation_energy_eV": 1.97, "mean_phonon_energy_meV": 34, "huang_rhys_factor": 57.9, "classical_barrier_to_nonradiative_capture_eV": 0.05, "emission_peak_if_radiative_eV": null, "emission_width_at_300_K_eV": null}}, "structure": {"cell": {"a": 5.521, "b": 8.255, "c": 8.725, "alpha": 92.8, "beta": 95.91, "gamma": 97.33}, "sites": [["Ca", "2i", 0.2079, 0.3392, 0.0381], ["Ca", "2i", 0.258, 0.5442, 0.6525], ["Se", "2i", 0.225, 0.1774, 0.4207], ["Se", "2i", 0.2734, 0.9435, 0.8177], ["Se", "2i", 0.3242, 0.6899, 0.2396], ["O", "2i", 0.0054, 0.0222, 0.3112], ["O", "2i", 0.0484, 0.3147, 0.4782], ["O", "2i", 0.0484, 0.5733, 0.1788], ["O", "2i", 0.1819, 0.7547, 0.8702], ["O", "2i", 0.2486, 0.0731, 0.9628], ["O", "2i", 0.3674, 0.2668, 0.2798], ["O", "2i", 0.4114, 0.6267, 0.4159], ["O", "2i", 0.4903, 0.4178, 0.86]], "relaxed_in": "r²SCAN", "starting_structure": "a calculated one from the Materials Project"}, "ground_state": {"method": "r²SCAN", "program": "our DFT code", "energy_above_hull_meV_per_atom": 0, "magnetic_order": "none"}, "notes_on_the_results": {"notes": ["Charges from +1 to −1 were calculated, in a supercell of 78 atoms whose images lie 10.5 Å apart. There, at one mean-value k-point, away from Γ, VASP relaxed twelve defect structures with PBEsol, and then, with r²SCAN, the best at each charge that the defect held. A relaxation stops, often at its first step in the second functional, once it is predicted to gain under 4 meV more in the first or 8 meV in the second, and that gain is counted. One that runs out of steps may have up to 50 meV left. The size correction (after Kumagai and Oba) uses a static permittivity of 6.0 to 11.7 by axis. Of three sites it is on the one that is lowest at a charge of +1, by 0.24 and 0.36 eV in PBEsol. Its other charges were started only there, and on another site its levels may differ. Of the eight sites that O has, only three were calculated.", "Aligned by the mean electrostatic potential, HSE06's valence-band top lies 0.60 eV below r²SCAN's, and its conduction-band bottom 0.40 eV above r²SCAN's, whose gap is 3.93 eV with the supercell's settings. Unless it is said below, a deep level stays put while those edges move, so its depth changes by that edge's shift.", "At a charge of +1, it has 1 Se at 1.87 Å and 1 Ca at 2.35 Å, where O had 1 Se at 1.65 Å and 1 Ca at 2.31 Å. At a charge of 0, with one unpaired electron and 55% of the atoms' spin on one Se, it has 1 Ca at 2.21 Å and 2 Se at 2.27 to 2.54 Å, where O had 1 Se at 1.65 Å and 1 Ca at 2.31 Å, and lies 0.7 Å off the site. At a charge of −1, it has 1 Se at 2.05 Å and 1 Ca at 2.23 Å, where O had 1 Se at 1.65 Å and 1 Ca at 2.31 Å (of which 1 Se is now 2.91 Å away), and lies 0.9 Å off the site, and one Se atom has moved 0.7 Å away from the defect's site.", "At a charge of 0 the defect can capture a hole from the valence-band top, which frees 2.57 eV. The atoms then move, by 7.3 amu^½ Å in mass-weighted distance, and give 1.97 eV to phonons, so the emission peaks at 0.61 eV. Of that relaxation, 0.31 eV is the correction for the cell's size, mostly for the ions' polarisation beyond it. The motion and its forces are only those within the cell. By the forces that set off that motion, the phonons' mean energy is 34 meV, and so the Huang–Rhys factor is 58. That makes the band 0.61 eV wide at half its height in the cold, and 0.80 eV at 300 K. The two states' parabolas cross 0.05 eV up, which is the classical barrier to capture without light. Any error in HSE06's gap passes into these energies. Stiff modes rule the phonons' mean energy, so the Huang–Rhys factor is a lower bound. By these energies so much of what the capture frees goes to phonons that it would hardly give light, so its peak and width are only for information. The hole is taken from its band's edge, though by this method it first traps itself in this crystal, by 0.82 eV, which would lower the zero-phonon line by as much. In our tests in GaN, this method's emission peaks were 0.15 to 0.9 eV too low.", "F₂ and O₂ are taken as no richer than at 1000 K and 1 bar, and all else is at 0 K. With the Fermi level less than 1.05 eV above the valence-band top, or less than 0.57 eV below the conduction-band bottom, its energy is below zero, so it would form until it had pushed the Fermi level back. The supercell's shape and volume were held, and the strain around this F reaches its images, so the formation energies may be too high or too low.", "Only the nearest neighbours are listed, so longer bonds may be left out. HSE06 often makes so wide a gap too narrow, by a few tenths of an eV or, in the widest, by over 2 eV, so levels may lie further from one edge or both than is given, and one just inside the true gap may be missed. The edges' error also passes into the formation energies of charged states, and of those with a shallow or localised carrier."], "on_the_method": {"known_error": "Twenty donors' levels were 0.15 eV from measured ones on average, but the seven deeper than 0.1 eV were 0.4 off and the worst 1.4; formation energies were 0.5 eV off for Schottky and Frenkel pairs, nearly all in halides, and a like calculation of neutral oxygen vacancies was 0.8 eV off."}}, "run_times": {"this_property": ["Our DFT code, r²SCAN single point (26 atoms, 24 k-points): 18 s on 4 vCPUs (AMD EPYC).", "Our DFT code, HSE06 single point with band energies (26 atoms, 18 k-points, bands at 2 k-points): 3.3 min on 16 vCPUs (AMD EPYC).", "Our DFT code, r²SCAN single point with band energies (26 atoms, 64 k-points, bands at 4 k-points): 13 s on 16 vCPUs (AMD EPYC).", "Our DFT code, r²SCAN DFPT Γ-point phonons, permittivity and Born charges with their ground state (26 atoms, 24 k-points, further k-points of its own for the field's response): 90 s on 16 vCPUs (AMD EPYC).", "pydefect, finite-size charge corrections, 13 runs: 2 to 3 s each on 4 vCPUs (AMD EPYC), summing to 27 s.", "Its runs, timed or not, include those on the perfect crystal, and any on an element, but not those behind its hull of competing phases."]}}